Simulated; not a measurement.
{"formula": "K2V(CO3)(PO4)", "space_group": "P2_1/m", "property": "magnetic ground state among collinear orders", "method": {"name": "r²SCAN+U (U = 1 eV on V)", "program": "dft", "known_error": "On oxides and halides with a U in our tests, it told rightly whether a magnet has a net moment or is an antiferromagnet in 158 of 184, missed measured ordered moments by 0.3 μB on average, and gave an order to 10 of 11 that really have none. Its competing phases and elements may have used any of our builds. Put on one zero, their energies agreed within 0.13 meV per atom in nine of ten, but about one magnetic run in fifty ended in another state."}, "notes": ["The moments are spins alone, and a site's is that within a sphere whose radius is about 0.4 of its atom's shortest bond.", "In our tests on oxides, the gap in r²SCAN with a U missed measured ones by 0.5 eV on average, and was about as often too wide as too narrow."], "caution": "Some of these results are doubtful; see the notes after them.", "values": {"magnetic_order": "antiferromagnetic", "kind_of_order_is_decided_in_this_method": true, "net_moment_μB_per_formula_unit": 0.0, "site_moments_μB": {"V": [1.54, -1.54]}, "list_of_orders": [{"order": "the ground state's order (spins opposed in none of the V–V pairs at 4.95 Å, all at 5.26 Å, all at 5.54 Å and all at 8.10 Å)", "energy_meV_per_magnetic_atom": -1.2}, {"order": "spins opposed in none of the V–V pairs at 4.95 Å, all at 5.26 Å, all at 5.54 Å and none at 8.10 Å", "energy_meV_per_magnetic_atom": -1.2}, {"order": "spins opposed in half of the V–V pairs at 4.95 Å, half at 5.26 Å, all at 5.54 Å and half at 8.10 Å", "energy_meV_per_magnetic_atom": -0.9}, {"order": "spins opposed in half of the V–V pairs at 4.95 Å, half at 5.26 Å, none at 5.54 Å and half at 8.10 Å", "energy_meV_per_magnetic_atom": -0.6}, {"order": "spins opposed in all of the V–V pairs at 4.95 Å, all at 5.26 Å, none at 5.54 Å and none at 8.10 Å", "energy_meV_per_magnetic_atom": -0.5}, {"order": "parallel spins", "energy_meV_per_magnetic_atom": 0}]}, "structure": {"cell": {"a": 5.537, "b": 6.761, "c": 9.622, "beta": 91.18}, "sites": [["K", "4f", 0.2526, 0.0246, 0.2626], ["V", "2e", 0.2193, 0.25, 0.8638], ["C", "2e", 0.2609, 0.25, 0.6078], ["P", "2e", 0.7296, 0.25, 0.0655], ["O", "2e", 0.0537, 0.25, 0.6694], ["O", "2e", 0.2882, 0.25, 0.4807], ["O", "2e", 0.4407, 0.25, 0.6992], ["O", "2e", 0.4601, 0.25, 0.0147], ["O", "2e", 0.8892, 0.25, 0.9351], ["O", "4f", 0.2209, 0.5636, 0.8481]], "relaxed_in": "r²SCAN+U (U = 1 eV on V)", "starting_structure": "a calculated one from the Materials Project"}, "ground_state": {"method": "r²SCAN+U", "program": "dft", "energy_above_hull_meV_per_atom": 28}, "notes_on_the_results": {"notes": ["By their coarse meshes of k-points, the list's energies can be several meV off.", "Spins are parallel out to 4.95 Å, and opposed in all of the V–V pairs at 5.26 Å and in all at 5.54 Å. The spins form (1 0 −1) layers 1.4 to 3.4 Å apart, two up and two down.", "This is the lowest state found from 11 collinear starts. The list's distances and energies, per V, are from rougher runs with fewer k-points, on the structure relaxed from parallel spins. With the full k-points, and relaxed only where that promised a gain, this state lies 1.2 meV per V below parallel spins. Relaxing this order promised next to no gain, so its structure is the one to which the parallel start relaxed. The list leaves out further states, from −0.5 up.", "The electrons with a U may settle in several states, and this is the lowest that a search found in this cell."]}}